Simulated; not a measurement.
{"formula": "ErBe3P3", "space_group": "R-3", "property": "band gap", "method": {"name": "HSE06, without phonons or spin–orbit coupling", "program": "our DFT code", "known_error": "In our tests on six semiconductors with 4f electrons in the core, HSE06's gap was narrower than the measured one, mostly an edge of absorption, by 0.35 eV on average and by up to 0.6."}, "notes": ["Real 4f levels can lie within the gap, and absorb light below it.", "Coordinates of k are in the reciprocal axes of the conventional cell.", "The remaining notes are on the crystal's structure and ground state.", "Er is calculated as trivalent, with its 4f electrons held in the core, so their moment and levels are left out. Its PAW file is pslibrary's, regenerated with an added f projector that was set by agreement with VASP."], "caution": "The crystal's structure or ground state is in some doubt; see the notes after the results.", "structure": {"cell": {"a": 6.373, "c": 19.106}, "sites": [["Er", "6c", 0, 0, 0.1663], ["Be", "18f", -0.001, 0.3305, 0.9579], ["P", "18f", 0.0009, 0.3319, 0.4084]], "relaxed_in": "r²SCAN", "starting_structure": "a guess, made by putting other elements into another crystal's structure, and relaxing or resizing it with learned potentials"}, "values": {"band_gap_eV": 0.9, "gap_type": "indirect", "valence_top_at": "Γ", "conduction_bottom_at": "zone-boundary point k = (0.5, 0, 0.5)", "least_direct_gap_eV": 1.69, "least_direct_gap_at": "Γ"}, "ground_state": {"method": "r²SCAN", "program": "our DFT code", "energy_above_hull_meV_per_atom": 0, "band_gap_eV": 0.59, "magnetic_order_without_4f_moments": "none"}, "notes_on_the_results": {"notes": ["The remaining notes are on the crystal's structure and ground state.", "Learned potentials relaxed some other structures of this formula and put them higher, and DFT didn't calculate them, so one may still be lower."]}, "run_times": {"this_property": ["Our DFT code, HSE06 single point with band energies (14 atoms, 81 k-points, bands at 3 k-points): 1.9 min on 16 vCPUs (Intel Xeon)."]}}